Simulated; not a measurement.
{"formula": "SrPd2InGa2", "space_group": "P-3m1", "property": "optical response and colour of a metal", "method": {"name": "r²SCAN", "program": "dft", "known_error": "In our tests on 21 metals, its reflectance near 633 nm missed the measured one by 4 percentage points in the median, but by 19 to 28 in copper, TiN and AuAl₂, and in an earlier test by 38 in VN."}, "notes": ["The spectrum is that of independent particles, without local fields or spin–orbit coupling. The free electrons' damping isn't calculated, but taken as 0.1 eV. The transitions between bands are smeared by 0.1 eV, and their lifetimes, which would smooth peaks and dips, are left out.", "A reflectance is a flat surface's at normal incidence, and the colour is that of its mirror reflection in daylight. They and ε are means over polarisations. The film is free-standing and has that mean ε, and the sunlight is AM1.5G. The sphere is far smaller than the wavelength, and a value for a range is a mean over photon energy.", "The lowest plasmon is taken as the first energy at which ε₁ rises through zero with an ε₂ under 2, or under 5 if that zero is sharp. The strongest peak of energy loss can lie far higher. Over 8 eV ε₁ often grazes zero, so the plasmon can be many eV wide, and another zero could have counted. Its energy hasn't been tested against measurement."], "values": {"unscreened_plasma_energy_of_free_electrons_eV": 5.54, "least_unscreened_plasma_energy_over_polarisations_eV": 1.96, "polarisation_of_plasmon_and_onset": "across c", "lowest_plasmon_eV": 12.45, "interband_onset_eV": null, "reflectance_percent": {"450 nm": 46, "550 nm": 57, "633 nm": 65, "650 nm": 67}, "permittivity_at_633_nm": {"ε1": -5.1, "ε2": 12}, "interband_ε2": {"0.5 eV": 68, "0.75 eV": 38, "1 eV": 17, "1.25 eV": 13, "1.5 eV": 11, "2 eV": 11, "3 eV": 8.3, "5 eV": 4.8}, "plasmonic_quality_−ε1/ε2_at_633_nm": 0.42, "colour_CIELAB": {"L*": 81, "a*": 1, "b*": 11, "C*": 11}, "sunlight_absorbed_by_an_opaque_piece_percent": 35, "daylight_through_a_10_nm_film_percent": 36, "width_of_hyperbolic_range_eV": 0.27, "absorption_of_a_small_sphere_in_water_um2_per_um3": {"400 to 700 nm": 27, "700 to 1350 nm": 3.2}, "mean_interband_ε2_from_800_to_2500_nm": 26}, "structure": {"cell": {"a": 4.416, "c": 7.441}, "sites": [["Sr", "1a", 0, 0, 0], ["Pd", "2d", "1/3", "2/3", 0.3403], ["In", "1b", 0, 0, 0.5], ["Ga", "2d", "1/3", "2/3", 0.7128]], "relaxed_in": "r²SCAN", "starting_structure": "a calculated one from the Alexandria database"}, "ground_state": {"method": "r²SCAN", "program": "dft", "energy_above_hull_meV_per_atom": 60, "magnetic_order": "none"}, "notes_on_the_results": {"notes": ["The free electrons' plasma energy is 5.54 eV (6.6 across c and 2.0 along c). The plasmon is given for light polarised across c, where the crystal conducts best. That polarisation's ε₁ first rises through zero at 5.75 eV, but with an ε₂ of 3.9 that is too damped to count as a plasmon. With such a loss a zero counts only if its width is under a fifth of its energy, and this one's width is 5.70 eV. The lowest zero that is sharp, or has little loss, is the plasmon at 12.45 eV.", "Up to 8 eV, the mean ε₂ of the transitions between bands has a local peak of 69 at 0.5 eV. For light polarised across c, the ε₂ of the transitions between bands is already over 1 at 0.3 eV, the lowest energy that is looked at, so no onset is given. A clear window, in which it stays under 1 just above the plasmon, is looked for only where the plasmon lies under 5 eV.", "At 633 nm, by axis, ε is −9.7 + 7.2i across c and 3.9 + 23i along c. Depending on the polarisation, it reflects 71% across c and 53% along c, a contrast of 18 points.", "The absorption of a small sphere of it in water has no strong, clear peak between 0.5 and 5 eV, but rises to 89 μm² per μm³ by 5 eV. The sphere's plasmon needs ε₁ near −3.5 and a small ε₂.", "From 0.85 eV to 1.12 eV the crystal is hyperbolic: ε₁ is negative for one polarisation and positive for another, and in both larger in size than ε₂. The loss matters least at 1.00 eV, where ε is −58 + 22i across c and 17 + 14i along c. Its lower end is set by the positive ε₁, and just beyond it ε is 14 + 14i along c. Its upper end is set by the positive ε₁, and just beyond it ε is 17 + 17i along c."]}, "run_times": {"this_property": ["r²SCAN single point with independent-particle optics (6 atoms, 576 k-points, 96 bands, k·p interpolation between the k-points): 60 s on 4 vCPUs (AMD EPYC)."]}}